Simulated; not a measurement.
{"formula": "CuTi2(PO4)3", "space_group": "R-3c", "property": "electronic permittivity and Born charges", "method": {"name": "HSE06 perturbation theory, with the ions held, on the structure from r²SCAN", "program": "dft", "known_error": "In our tests of HSE06 on 19 crystals without moments, the electronic permittivity was typically 2% from the measured one, and at worst 35% too low."}, "notes": ["The indices and the reflectance, at normal incidence, hold well below the gap and above the vibrations, and the polarisability is by Clausius and Mossotti's relation. A single permittivity is a mean over directions, and the single index and the reflectance follow from the mean electronic permittivity. The principal indices are listed lowest first, and the birefringence is their spread.", "Tensors have x along a and y in the plane of a and b, and a Born tensor is that of the atom at its site's listed position, with a row for each direction of the field. An element's sites are numbered in the structure's order.", "The remaining notes are on the crystal's structure and ground state.", "r²SCAN binds monovalent Cu in oxides too weakly against divalent Cu and the metal, by about 0.1 eV for each Cu atom in our test against measurement. So it makes Cu₂O unstable against CuO and Cu, though the real one is stable.", "r²SCAN puts Cu's and Ag's filled d levels too high, so such a compound's gap is typically 0.8 to 1.5 eV too narrow, and can close."], "caution": "Some of these results are doubtful; see the notes after them.", "values": {"electronic_permittivity": 3.65, "refractive_index": 1.91, "principal_refractive_indices": [1.866, 1.866, 1.996], "birefringence": 0.129, "reflectance_below_the_gap": 0.098, "electronic_polarisability_Å3_per_formula_unit": 24.8, "electronic_permittivity_tensor": [[3.48, 0, 0], [0, 3.48, 0], [0, 0, 3.98]], "born_charges_e": [{"site": "Cu", "mean": 1.17, "tensor": [[1.26, 0.06, 0], [-0.06, 1.26, 0], [0, 0, 0.99]]}, {"site": "Ti", "mean": 6.08, "tensor": [[5.81, 0.08, 0], [-0.08, 5.81, 0], [0, 0, 6.61]]}, {"site": "P", "mean": 4.78, "tensor": [[5.33, 0, 0], [0, 4.62, 0.05], [0, -0.9, 4.39]]}, {"site": "O1", "mean": -2.31, "tensor": [[-1.63, 0.84, 0.81], [0.9, -2.57, -1.44], [0.82, -1.57, -2.74]]}, {"site": "O2", "mean": -2.3, "tensor": [[-1.53, 0.91, 0.26], [1.02, -3.55, -0.62], [0.4, -0.8, -1.82]]}]}, "structure": {"cell": {"a": 8.572, "c": 20.879}, "sites": [["Cu", "6b", 0, 0, 0], ["Ti", "12c", 0, 0, 0.1407], ["P", "18e", 0.2891, 0, 0.25], ["O", "36f", 0.0026, 0.1885, 0.19], ["O", "36f", 0.024, 0.1892, 0.9194]], "relaxed_in": "r²SCAN", "starting_structure": "a calculated one from the Materials Project"}, "ground_state": {"method": "r²SCAN", "program": "dft", "energy_above_hull_meV_per_atom": 13, "magnetic_order": "none"}, "notes_on_the_results": {"notes": ["Where the gap without exact exchange is narrow or closed, as it is here, HSE06's electronic permittivity can be far off.", "The structure's stability wasn't tested in HSE06. In r²SCAN a vibration at Γ is imaginary, at 67i cm⁻¹."]}, "run_times": {"this_property": ["HSE06 single point (36 atoms, 3×3×3 k-mesh): 44 s on 16 vCPUs (Intel Xeon).", "HSE06 DFPT permittivity and Born charges with their ground state (36 atoms, 3×3×3 k-mesh, further k-points of its own for the field's response): 3.6 min on 32 vCPUs (Intel Xeon).", "Together these used 2.1 vCPU-hours."]}}